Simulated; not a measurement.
{"formula": "La2Ga3Al5", "space_group": "Ibam", "property": "plasma frequency and Fermi velocity", "method": {"name": "r²SCAN", "program": "The DFT code and BoltzTraP2 26.3.1", "known_error": "In our tests on 28 metals, its plasma frequencies missed the measured ones by 13% in the median and were mostly too high, most of all in the magnets Fe and FeSn, at 1.7 and 2.6 times the measured."}, "notes": ["BoltzTraP2 interpolated the bands from 4858 irreducible k-points. The sums over the Fermi surface are at 300 K, without spin–orbit coupling. The plasma frequency is Drude's, unscreened. All electrons are taken to have one mean free path λ, which isn't calculated. Correlations that make electrons heavier are left out."], "structure": {"cell": {"a": 10.808, "b": 12.398, "c": 6.17}, "sites": [["La", "8j", 0.2431, 0.1262, 0], ["Ga", "4a", 0, 0, 0.25], ["Ga", "8j", 0.1403, 0.3811, 0], ["Al", "4b", 0.5, 0, 0.25], ["Al", "8g", 0, 0.2632, 0.25], ["Al", "8j", 0.1259, 0.871, 0]], "relaxed_in": "r²SCAN", "starting_structure": "a calculated one from the Alexandria database"}, "values": {"plasma_frequency_eV": 4.22, "rms_fermi_velocity_1e5_m_per_s": 5.27, "resistivity_times_mean_free_path_1e-16_ohm_m2": 16.0, "lowest_plasma_frequency_eV": 3.9, "highest_plasma_frequency_eV": 4.64, "resistivity_times_mean_free_path_along_best_axis_1e-16_ohm_m2": 12.4, "resistivity_times_mean_free_path_along_worst_axis_1e-16_ohm_m2": 19.8}, "ground_state": {"method": "r²SCAN", "program": "dft", "energy_above_hull_meV_per_atom": 25, "magnetic_order": "none"}, "notes_on_the_results": {"notes": ["The plasma frequency is 4.64 eV along a, 4.08 along c and 3.90 along b, with a root mean square of 4.22. On their own k-mesh, these sums have 0.51 states per eV and atom at the Fermi level.", "The resistivity times λ is 12.4 × 10⁻¹⁶ Ω m² along a, 17.9 along c and 19.8 along b, with a harmonic mean of 16.0."]}, "run_times": {"this_property": ["r²SCAN single point with band energies, 15 runs (20 atoms, 144 k-points): from 16 s (bands at 51 k-points) to 2.0 min (bands at 1,215 k-points) on 16 vCPUs (AMD EPYC), summing to 18 min.", "BoltzTraP2, band interpolation and Boltzmann transport, 5 runs (20 atoms, 8 bands): from 4 s (51 irreducible k-points) to 20 s (1,718 irreducible k-points) on 4 vCPUs (AMD EPYC), summing to 41 s.", "BoltzTraP2, band interpolation and Boltzmann transport (20 atoms, 8 bands, 4,858 irreducible k-points): 69 s on 32 vCPUs (AMD EPYC).", "Together these used 5.4 vCPU-hours."]}}